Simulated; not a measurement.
{"formula": "CuZr2S4", "space_group": "Fd-3m", "property": "plasma frequency and Fermi velocity", "method": {"name": "r²SCAN", "program": "The DFT code and BoltzTraP2 26.3.1", "known_error": "In our tests on 28 metals, its plasma frequencies missed the measured ones by 13% in the median and were mostly too high, most of all in the magnets Fe and FeSn, at 1.7 and 2.6 times the measured."}, "notes": ["BoltzTraP2 interpolated the bands from 35 irreducible k-points. The sums over the Fermi surface are at 300 K, without spin–orbit coupling. The plasma frequency is Drude's, unscreened. All electrons are taken to have one mean free path λ, which isn't calculated. Correlations that make electrons heavier are left out."], "structure": {"origin_choice": 2, "cell": {"a": 10.403}, "sites": [["Cu", "8a", 0.125, 0.125, 0.125], ["Zr", "16d", 0.5, 0.5, 0.5], ["S", "32e", 0.2514, 0.2514, 0.2514]], "relaxed_in": "r²SCAN", "starting_structure": "a calculated one from the Materials Project"}, "values": {"plasma_frequency_eV": 3.24, "rms_fermi_velocity_1e5_m_per_s": 4.57, "resistivity_times_mean_free_path_1e-16_ohm_m2": 21.9}, "ground_state": {"method": "r²SCAN", "program": "dft", "energy_above_hull_meV_per_atom": 0, "magnetic_order": "none"}, "run_times": {"this_property": ["r²SCAN single point with band energies, 2 runs (14 atoms, 6×6×6 k-mesh): 10 s (bands at 35 k-points) and 12 s (bands at 20 k-points) on 4 vCPUs (AMD EPYC).", "r²SCAN single point with band energies (14 atoms, 6×6×6 k-mesh, bands at 320 k-points): 33 s on 16 vCPUs (AMD EPYC).", "BoltzTraP2, band interpolation and Boltzmann transport, 2 runs (14 atoms, 4 bands): 3 s (20 irreducible k-points) and 3 s (35 irreducible k-points) on 4 vCPUs (Intel Xeon).", "Together these used 11 vCPU-minutes."]}}